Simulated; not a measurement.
{"formula": "CoInNbS3", "space_group": "P2_1/m", "property": "band gap", "method": {"name": "HSE06, without phonons or spin–orbit coupling", "program": "dft", "known_error": "In our tests on 44 magnetic insulators of 3d metals, HSE06 missed the measured gap, mostly an edge of absorption, by 0.7 eV on average, and was usually too wide."}, "notes": ["Whether the gap is direct is judged in the zone of the magnetic cell, which is twice as large as the crystal's primitive cell and folds its bands.", "HSE06 can open a false gap in a magnetic chalcogenide, pnictide or intermetallic compound of V, Cr, Fe, Co or Ni that is really a metal, or make a real gap far too wide: in one of our tests three times the measured one.", "HSE06 with spin–orbit coupling isn't set up here for magnets.", "Spin–orbit coupling, which is left out, may change this gap.", "The remaining notes are on the crystal's structure and ground state.", "r²SCAN can give a metal moments that are too large, or that the real one lacks, and can choose the wrong order.", "r²SCAN puts the magnetic metals Cr, Fe and Co too low in energy beside many of their compounds, so this crystal's energy above the hull may be too high."], "caution": "The crystal's structure or ground state is in some doubt; see the notes after the results.", "values": {"band_gap_eV": 0.7, "gap_type": "indirect", "least_direct_gap_eV": 0.79, "band_gap_with_spin_orbit_eV": null}, "structure": {"cell": {"a": 7.883, "b": 3.474, "c": 9.966, "beta": 116.13}, "sites": [["Co", "2e", 0.0782, 0.25, 0.1078], ["In", "2e", 0.322, 0.25, 0.7902], ["Nb", "2e", 0.7139, 0.25, 0.6762], ["S", "2e", 0.07, 0.25, 0.3295], ["S", "2e", 0.5532, 0.25, 0.3839], ["S", "2e", 0.7664, 0.25, 0.9328]], "relaxed_in": "r²SCAN", "starting_structure": "a calculated one from the Alexandria database"}, "ground_state": {"method": "r²SCAN", "program": "dft", "energy_above_hull_meV_per_atom": 114, "band_gap_eV": 0.0, "magnetic_order": "antiferromagnetic", "kind_of_order_is_decided_in_this_method": false}, "notes_on_the_results": {"notes": ["The structure was relaxed as a metal's, since r²SCAN leaves it no gap.", "The remaining notes are on the crystal's structure and ground state.", "The crystal's relaxation moved far from the starting structure.", "The magnetic order is undecided, since the lowest states are too close to rank with confidence.", "The ground state's bands, in r²SCAN, touch or overlap only slightly, and that functional can close a real gap."]}, "run_times": {"this_property": ["HSE06 single point with band energies, 4 runs (24 atoms, 36 k-points, spin-polarised): from 1.8 min (bands at 10 k-points) to 2.0 min (bands at 7 k-points) on 32 vCPUs (AMD EPYC), summing to 7.6 min.", "PBEsol+U single point, 2 runs (24 atoms, 6 k-points, spin-polarised): 15 s each on 4 vCPUs (AMD EPYC).", "PBEsol+U search for the lowest filling of the orbitals (24 atoms, 6 k-points, spin-polarised, light settings): 89 s on 4 vCPUs (AMD EPYC).", "Together these used 4.2 vCPU-hours."]}}